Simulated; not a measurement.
{"material": "amorphous SiO₂/largely crystalline HfO₂ with an oxide layer of 75% Na and 25% Sn", "family": "dipole layers between amorphous silica and largely crystalline hafnia", "design": {"dopant": "Sn", "codopant": "Na", "share": 75}, "added_cations_1e14_per_cm2": {"Na": 5.44, "Sn": 1.81}, "method": "Learned potentials made this structure. NEP89 quenched the two films, and PET-MAD relaxed them, and then, with every mass set to 25 u, melted the middle of the stack at 5000 K, held it at 3200 K for 4.5 ps, cooled it to 1400 K in 9 ps and then to 100 K, and relaxed it. r²SCAN at 500 eV (PAW, Γ point, dipole correction) then relaxed it for up to 12 steps, towards 0.12 eV/Å. Atoms tagged 0 stayed where the potentials put them, and those tagged 2 moved as one body. The undoped stacks' and crystalline oxides' values were calculated beforehand in the DFT code, with the same PAW files. A threshold shift is the vacuum step of a blank, which is the same stack with a layer of HfO₂, less this stack's.", "check_against_measurements": "This method missed its check: for six elements, differences between mean shifts were 0.32 V off, where 0.25 was allowed and predicting no change gives 0.44. That supports a large change's direction, and not its size. The other quantities are unchecked. No measured shift was compared for Na. No measured shift was compared for Sn.", "limits": "There is no silicon channel, gate metal or fixed charge, and the layer was put at the interface by hand. The potentials have no explicit long-range electrostatics. PET-MAD's energies favour large dipoles more than r²SCAN's do, so it probably exaggerates differences between layers. The slab's free faces can set its gap. The melt's height is fixed by an assumed volume for each oxide, which the added thickness mostly repeats.", "note": "This is one small glass. Its step scatters from glass to glass by 0.6 to 1.2 V, depending on the layer, so only the mean of many is a prediction. A state's shares are as the DFT code divides it among the atoms, and another division would give other shares.", "zero_of_the_shifts": "The blank only adds HfO₂ to HfO₂, which should shift nothing, yet its vacuum step lies 0.26 ± 0.05 V from that of the stack with no layer, for an unknown cause. So the zero of these shifts is unsure by about that much, and those from the blank were mostly more negative than the measured ones.", "threshold_shift_of_all_cells_V": {"mean": -1.238, "standard_error": 0.077, "cells": 121, "mean_from_the_stack_with_no_layer": -0.966}, "r2SCAN": {"vacuum_step_hafnia_less_silica_eV": 0.225, "slab_gap_eV": 3.172, "highest_filled_state_shares": {"Si": 0.0, "O": 0.96, "Hf": 0.04, "Na": 0.0, "Sn": 0.0}, "lowest_empty_state_shares": {"Si": 0.04, "O": 0.59, "Hf": 0.06, "Na": 0.03, "Sn": 0.29}, "threshold_shift_V": -2.246, "largest_force_left_eV_per_angstrom": 0.107, "dopants": {"Na": {"effective_coordination_number": 4.43, "oxygen_bond_angstrom": 2.418, "share_of_its_oxygens_on_Si": 0.72, "share_of_its_oxygens_on_Hf": 0.44}, "Sn": {"effective_coordination_number": 3.94, "oxygen_bond_angstrom": 1.957, "share_of_its_oxygens_on_Si": 0.38, "share_of_its_oxygens_on_Hf": 0.62}}, "Si_O_Si_bridges": 41, "oxygens_on_one_Si": 14, "O_O_bonds": 0}, "structure_from_the_learned_potentials": {"cell_angstrom": [10.5, 10.5, 28.0], "elements": "Si O O Si O O Si O O O O O O O O O O O Si Si O Si O O O O Si Si O O Si O O Si Si O Si O Si Si O O O O Si Si O O O O O O O Si Si O O O Si Si Si O O Si O O O Si O O O Si O Hf Hf O Hf O O O Hf O O Hf O O O O O O Hf Hf Hf O O O O Hf O Hf Hf O O Hf Hf O O Hf O Hf Hf O Hf O Hf O Hf O O O O O Hf O O Hf O O O Hf O O O O O O O O O O O Hf O Hf O Na Sn Na O O Na O Na O O O Sn Na Na", "tags": "110110010111001001101111011001000100010100000111100100100011011010001010111222122112212221121211222211121221122221121111221122121121211221221112111111111111111", "positions_angstrom": [[5.413, 9.95, 10.727], [3.578, 6.681, 9.589], [6.627, 9.704, 5.183], [0.346, 3.645, 13.981], [6.669, 9.978, 9.67], [6.718, 4.893, 7.377], [4.509, 2.993, 8.09], [5.912, 2.838, 8.881], [7.6, 8.615, 7.475], [0.794, 3.404, 12.403], [7.232, 6.636, 12.05], [9.119, 10.078, 9.245], [5.556, 5.339, 5.04], [1.045, 4.351, 5.7], [4.139, 9.849, 9.702], [8.348, 3.036, 8.04], [1.243, 9.675, 5.314], [7.478, 4.653, 9.941], [3.229, 6.338, 11.165], [0.204, 8.68, 6.09], [5.506, 8.638, 11.657], [3.743, 0.357, 15.822], [3.468, 2.943, 12.576], [2.255, 7.45, 11.833], [4.457, 6.346, 7.159], [0.988, 5.042, 14.385], [5.792, 7.276, 12.557], [7.862, 9.688, 6.26], [9.864, 2.401, 6.003], [2.477, 4.947, 11.188], [4.021, 10.445, 8.2], [7.293, 3.114, 5.592], [2.915, 6.08, 5.067], [0.733, 2.234, 9.44], [3.371, 5.82, 8.222], [4.822, 3.277, 6.51], [7.117, 3.914, 8.621], [0.792, 8.884, 10.217], [1.555, 5.878, 5.956], [8.474, 7.596, 11.594], [3.652, 4.265, 8.639], [3.831, 10.454, 5.079], [1.917, 5.953, 7.537], [3.85, 1.557, 8.289], [6.113, 4.17, 6.038], [2.242, 3.423, 11.668], [8.081, 7.805, 9.991], [10.032, 7.038, 11.629], [4.45, 9.528, 16.458], [1.891, 1.73, 5.932], [5.171, 9.845, 7.218], [2.066, 2.501, 10.36], [8.015, 0.734, 6.748], [0.844, 2.901, 6.437], [0.791, 8.15, 11.648], [9.223, 9.119, 5.582], [2.683, 10.059, 7.364], [0.941, 3.118, 8.05], [0.22, 9.792, 9.032], [7.862, 9.085, 9.036], [2.395, 0.167, 5.877], [4.641, 6.277, 11.949], [4.227, 0.449, 14.261], [8.362, 2.306, 6.569], [0.94, 0.694, 8.93], [4.749, 7.971, 5.16], [0.517, 7.113, 5.699], [4.431, 6.442, 5.545], [9.231, 3.467, 13.989], [0.293, 8.938, 7.697], [9.921, 2.335, 10.311], [5.069, 9.499, 5.619], [2.162, 10.496, 15.691], [5.71, 1.935, 17.944], [7.997, 0.02, 16.588], [3.594, 9.157, 21.141], [4.711, 7.409, 21.43], [6.076, 0.406, 22.902], [4.019, 1.614, 16.801], [3.592, 5.662, 21.141], [4.709, 0.408, 21.427], [1.031, 2.381, 14.696], [6.608, 1.272, 15.992], [7.375, 9.151, 22.53], [3.594, 2.16, 21.139], [9.295, 7.67, 19.392], [8.844, 5.655, 21.142], [6.12, 2.152, 20.944], [8.519, 0.402, 22.952], [5.1, 7.583, 19.289], [1.09, 6.001, 16.132], [2.126, 9.156, 22.534], [9.485, 5.802, 18.415], [3.27, 3.91, 22.954], [2.707, 5.072, 16.895], [4.633, 3.585, 19.004], [8.519, 3.9, 22.951], [4.709, 3.91, 21.427], [8.524, 7.404, 22.958], [7.371, 2.151, 22.528], [9.493, 2.059, 18.602], [5.723, 7.469, 14.115], [0.612, 7.015, 17.934], [2.123, 2.158, 22.529], [9.658, 8.835, 14.335], [0.827, 3.908, 22.903], [8.846, 9.151, 21.141], [4.238, 9.192, 18.387], [7.617, 6.483, 17.903], [9.963, 7.403, 21.433], [9.959, 3.903, 21.428], [0.874, 9.146, 20.95], [7.374, 5.652, 22.53], [9.04, 2.054, 16.536], [0.4, 9.0, 18.656], [3.275, 7.41, 22.96], [7.605, 3.261, 15.268], [8.008, 8.584, 15.534], [0.802, 1.938, 17.753], [2.317, 9.238, 18.45], [6.122, 9.15, 20.946], [6.082, 7.404, 22.904], [0.508, 1.061, 16.031], [10.009, 0.27, 19.402], [6.077, 3.906, 22.902], [2.123, 5.658, 22.533], [10.028, 9.862, 17.056], [0.87, 2.152, 20.946], [4.736, 0.441, 19.191], [6.771, 6.929, 15.816], [6.121, 5.653, 20.945], [9.936, 5.073, 16.677], [0.872, 5.652, 20.948], [6.48, 2.866, 13.68], [7.578, 1.256, 18.4], [3.27, 0.409, 22.952], [8.843, 2.151, 21.138], [9.486, 0.236, 14.74], [0.832, 7.403, 22.909], [0.828, 0.408, 22.903], [6.901, 9.256, 17.881], [7.151, 7.978, 19.235], [5.079, 6.608, 16.769], [9.96, 0.402, 21.428], [9.618, 3.958, 19.271], [10.369, 1.12, 12.48], [4.554, 4.879, 17.485], [9.111, 4.22, 11.442], [6.102, 3.668, 16.857], [0.594, 7.701, 15.134], [2.556, 8.71, 14.203], [5.505, 0.825, 11.533], [7.892, 1.533, 9.945], [7.428, 5.255, 15.187], [8.483, 8.827, 12.61], [0.639, 9.225, 12.825], [4.961, 1.84, 13.142], [6.184, 6.406, 9.703], [2.566, 2.224, 19.038]]}, "structure_after_r2SCAN": {"cell_angstrom": [10.5, 10.5, 28.0], "elements": "Si O O Si O O Si O O O O O O O O O O O Si Si O Si O O O O Si Si O O Si O O Si Si O Si O Si Si O O O O Si Si O O O O O O O Si Si O O O Si Si Si O O Si O O O Si O O O Si O Hf Hf O Hf O O O Hf O O Hf O O O O O O Hf Hf Hf O O O O Hf O Hf Hf O O Hf Hf O O Hf O Hf Hf O Hf O Hf O Hf O O O O O Hf O O Hf O O O Hf O O O O O O O O O O O Hf O Hf O Na Sn Na O O Na O Na O O O Sn Na Na", "tags": "110110010111001001101111011001000100010100000111100100100011011010001010111222122112212221121211222211121221122221121111221122121121211221221112111111111111111", "positions_angstrom": [[5.404, 10.008, 10.721], [3.554, 6.697, 9.582], [6.627, 9.704, 5.183], [0.236, 3.91, 13.96], [6.65, 10.026, 9.647], [6.718, 4.893, 7.377], [4.509, 2.993, 8.09], [5.914, 2.837, 8.872], [7.6, 8.615, 7.475], [0.764, 3.504, 12.431], [7.182, 6.71, 12.1], [9.1, 10.079, 9.236], [5.556, 5.339, 5.04], [1.045, 4.351, 5.7], [4.123, 9.882, 9.709], [8.348, 3.036, 8.04], [1.243, 9.675, 5.314], [7.463, 4.646, 9.948], [3.188, 6.387, 11.165], [0.204, 8.68, 6.09], [5.484, 8.692, 11.63], [3.568, 0.56, 15.752], [3.439, 2.991, 12.574], [2.201, 7.487, 11.826], [4.457, 6.346, 7.159], [0.751, 5.388, 14.263], [5.733, 7.361, 12.571], [7.862, 9.688, 6.26], [9.864, 2.401, 6.003], [2.456, 4.985, 11.167], [4.021, 10.445, 8.2], [7.293, 3.114, 5.592], [2.915, 6.08, 5.067], [0.709, 2.248, 9.449], [3.371, 5.82, 8.222], [4.822, 3.277, 6.51], [7.117, 3.914, 8.621], [0.777, 8.877, 10.194], [1.555, 5.878, 5.956], [8.415, 7.672, 11.616], [3.652, 4.265, 8.639], [3.831, 10.454, 5.079], [1.917, 5.953, 7.537], [3.85, 1.557, 8.289], [6.113, 4.17, 6.038], [2.205, 3.477, 11.684], [8.013, 7.824, 10.006], [9.966, 7.108, 11.646], [4.217, 9.735, 16.451], [1.891, 1.73, 5.932], [5.171, 9.845, 7.218], [2.021, 2.531, 10.389], [8.015, 0.734, 6.748], [0.844, 2.901, 6.437], [0.738, 8.199, 11.654], [9.223, 9.119, 5.582], [2.683, 10.059, 7.364], [0.941, 3.118, 8.05], [0.2, 9.8, 9.03], [7.83, 9.098, 9.037], [2.395, 0.167, 5.877], [4.607, 6.34, 11.94], [4.112, 0.552, 14.199], [8.362, 2.306, 6.569], [0.914, 0.708, 8.932], [4.749, 7.971, 5.16], [0.517, 7.113, 5.699], [4.431, 6.442, 5.545], [9.128, 3.666, 13.913], [0.293, 8.938, 7.697], [9.892, 2.364, 10.314], [5.069, 9.499, 5.619], [1.985, 10.757, 15.576], [5.491, 2.19, 17.904], [7.803, 0.242, 16.555], [3.338, 9.424, 21.094], [4.455, 7.676, 21.383], [5.82, 0.673, 22.855], [3.876, 1.847, 16.676], [3.336, 5.929, 21.095], [4.453, 0.675, 21.38], [0.956, 2.791, 14.852], [6.475, 1.479, 15.836], [7.119, 9.418, 22.484], [3.338, 2.427, 21.093], [9.09, 7.948, 19.341], [8.588, 5.922, 21.095], [5.864, 2.419, 20.897], [8.263, 0.669, 22.906], [4.873, 7.854, 19.23], [0.893, 6.239, 16.087], [1.87, 9.423, 22.488], [9.329, 6.064, 18.404], [3.014, 4.176, 22.907], [2.536, 5.31, 16.769], [4.444, 3.824, 18.903], [8.263, 4.167, 22.905], [4.452, 4.177, 21.381], [8.268, 7.67, 22.912], [7.115, 2.418, 22.481], [9.29, 2.316, 18.562], [5.607, 7.62, 14.108], [0.435, 7.27, 17.893], [1.867, 2.425, 22.483], [9.556, 9.084, 14.317], [0.571, 4.175, 22.857], [8.589, 9.418, 21.094], [3.985, 9.466, 18.382], [7.454, 6.749, 17.867], [9.707, 7.67, 21.386], [9.703, 4.17, 21.382], [0.618, 9.414, 20.904], [7.118, 5.919, 22.484], [8.872, 2.281, 16.473], [0.165, 9.271, 18.61], [3.019, 7.677, 22.914], [7.495, 3.469, 15.205], [7.872, 8.836, 15.484], [0.603, 2.158, 17.769], [2.069, 9.579, 18.407], [5.866, 9.416, 20.9], [5.826, 7.67, 22.857], [0.357, 1.34, 16.006], [9.726, 0.509, 19.352], [5.821, 4.173, 22.855], [1.867, 5.925, 22.487], [9.832, 10.128, 16.984], [0.614, 2.419, 20.899], [4.49, 0.729, 19.134], [6.673, 7.135, 15.814], [5.865, 5.92, 20.899], [9.757, 5.306, 16.669], [0.616, 5.919, 20.901], [6.414, 3.071, 13.564], [7.354, 1.536, 18.314], [3.013, 0.676, 22.905], [8.587, 2.418, 21.091], [9.478, 0.498, 14.592], [0.576, 7.67, 22.862], [0.572, 0.675, 22.856], [6.704, 9.512, 17.852], [6.928, 8.233, 19.208], [4.956, 6.815, 16.707], [9.703, 0.669, 21.382], [9.397, 4.209, 19.234], [10.376, 1.258, 12.492], [4.375, 5.089, 17.354], [9.03, 4.242, 11.484], [5.918, 3.872, 16.74], [0.469, 7.975, 15.156], [2.461, 8.897, 14.219], [5.517, 0.884, 11.529], [7.853, 1.546, 10.032], [7.328, 5.472, 15.156], [8.408, 8.948, 12.568], [0.581, 9.314, 12.785], [4.96, 1.915, 13.14], [6.134, 6.36, 9.874], [2.372, 2.45, 18.998]]}, "run_times": ["melt and quench of 2 cells with the learned potential PET-MAD, 64 runs (159 atoms): 3,221 to 5,228 s each on 4 vCPUs (AMD EPYC, Intel Xeon).", "r²SCAN relaxation, 124 runs (159 atoms): 97 to 925 s each on 16 vCPUs (AMD EPYC, Intel Xeon).", "HSE06 single point, 4 runs (159 atoms): 355 to 766 s each on 16 vCPUs (AMD EPYC, Intel Xeon)."]}